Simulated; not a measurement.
{"formula": "K2Yb2BiSb", "space_group": "P4mm", "property": "Bader charges", "method": {"name": "r²SCAN+rVV10, with Bader's analysis of the density", "program": "our DFT code", "known_error": "In our tests on over 100 crystals, our DFT code's and VASP's mean charges of an element differed by 0.01 e in the median, and by about 0.3 e at most, in perchlorates, where our DFT code's match a calculation with all the electrons."}, "notes": ["A Bader charge is not an oxidation state: in a salt it's usually smaller, and in an alloy it also counts how the atoms share the space.", "Our own script averages the atoms' charges, and gives any maximum of the density on a bond between two like atoms of a non-metal or metalloid to those atoms.", "The values leave out spin–orbit coupling.", "The remaining notes are on the crystal's structure and ground state.", "r²SCAN binds trivalent Yb too weakly, by about 0.6 eV for each Yb atom beyond its usual error, and divalent YbCl₂ by 0.4, in our tests against measurement.", "r²SCAN puts ytterbium's filled 4f states too high, so the real gap may be much wider than r²SCAN's.", "With spin–orbit coupling a gap in r²SCAN+rVV10 is usually too narrow, so it needn't be nearer the real one than the gap without."], "values": {"mean_charges_e": {"K": 0.75, "Yb": 1.22, "Bi": -1.95, "Sb": -2.0}, "mean_basin_volumes_Å3": {"K": 26.6, "Yb": 21.9, "Bi": 67.2, "Sb": 65.2}}, "structure": {"cell": {"a": 5.226, "c": 8.397}, "sites": [["K", "1a", 0, 0, 0], ["K", "1b", 0.5, 0.5, 0.2685], ["Yb", "2c", 0.5, 0, 0.6396], ["Bi", "1a", 0, 0, 0.4239], ["Sb", "1b", 0.5, 0.5, 0.8438]], "relaxed_in": "r²SCAN+rVV10", "starting_structure": "a calculated one from the Open Quantum Materials Database"}, "ground_state": {"method": "r²SCAN+rVV10", "program": "our DFT code", "energy_above_hull_meV_per_atom": 26, "magnetic_order": "none"}, "notes_on_the_results": {"notes": ["The remaining notes are on the crystal's structure and ground state.", "Spin–orbit coupling takes the ground state's density of states at the Fermi level from 0.00 to 11.52 per eV per atom."]}, "run_times": {"this_property": ["Our DFT code, r²SCAN+rVV10 single point with Bader charges (6 atoms, 150 k-points): 39 s on 4 vCPUs (Intel Xeon)."]}}